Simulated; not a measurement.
{"formula": "SrMg2ZnSi", "space_group": "I4mm", "property": "plasma frequency and Fermi velocity", "method": {"name": "r²SCAN", "program": "The DFT code and BoltzTraP2 26.3.1", "known_error": "In our tests on 28 metals, its plasma frequencies missed the measured ones by 13% in the median and were mostly too high, most of all in the magnets Fe and FeSn, at 1.7 and 2.6 times the measured."}, "notes": ["BoltzTraP2 interpolated the bands from 180 irreducible k-points. The sums over the Fermi surface are at 300 K, without spin–orbit coupling. The plasma frequency is Drude's, unscreened. All electrons are taken to have one mean free path λ, which isn't calculated. Correlations that make electrons heavier are left out."], "values": {"plasma_frequency_eV": 4.14, "rms_fermi_velocity_1e5_m_per_s": 7.02, "resistivity_times_mean_free_path_1e-16_ohm_m2": 21.0, "lowest_plasma_frequency_eV": 3.68, "highest_plasma_frequency_eV": 4.35, "resistivity_times_mean_free_path_along_best_axis_1e-16_ohm_m2": 19.6, "resistivity_times_mean_free_path_along_worst_axis_1e-16_ohm_m2": 24.5}, "structure": {"cell": {"a": 4.423, "c": 11.808}, "sites": [["Sr", "2a", 0, 0, 0], ["Mg", "4b", 0, 0.5, 0.24], ["Zn", "2a", 0, 0, 0.3922], ["Si", "2a", 0, 0, 0.6004]], "relaxed_in": "r²SCAN", "starting_structure": "a calculated one from the Open Quantum Materials Database"}, "ground_state": {"method": "r²SCAN", "program": "dft", "energy_above_hull_meV_per_atom": 13, "magnetic_order": "none"}, "notes_on_the_results": {"notes": ["The plasma frequency is 4.35 eV in the ab plane and 3.68 along c, with a root mean square of 4.14. On their own k-mesh, these sums have 0.31 states per eV and atom at the Fermi level.", "The resistivity times λ is 19.6 × 10⁻¹⁶ Ω m² in the ab plane and 24.5 along c, with a harmonic mean of 21.0."]}, "run_times": {"this_property": ["r²SCAN single point with band energies, 3 runs (5 atoms, 400 k-points): from 15 s (bands at 87 k-points) to 28 s (bands at 320 k-points) on 4 vCPUs (AMD EPYC), summing to 64 s.", "BoltzTraP2, band interpolation and Boltzmann transport, 2 runs (5 atoms, 3 bands): 6 s (87 irreducible k-points) and 7 s (180 irreducible k-points) on 4 vCPUs (AMD EPYC).", "Together these used 5.1 vCPU-minutes."]}}